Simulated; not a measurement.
{"formula": "Ti2Pd9Bi", "space_group": "P4/mmm", "property": "relaxed structure and formation energy", "method": {"name": "r²SCAN", "program": "our DFT code", "known_error": "On alloys and other crystals with few anions or none in our tests, it missed measured formation enthalpies by 0.05 eV per atom and volumes by 1.5% on average. Its competing phases and elements may have used any of our builds. Put on one zero, their energies agreed within 0.13 meV per atom in nine of ten, but about one magnetic run in fifty ended in another state."}, "notes": ["A learned potential took the relaxation's first steps, and DFT finished it. No distortion of lower symmetry was looked for, except any that an order of spins or orbitals brings, so the crystal may be unstable against one.", "The values with spin–orbit coupling rest on a further run, with no atom moved. All the others leave it out. In our tests on six compounds, our DFT code and VASP differed by 0.01 eV per atom on average in the coupling's effect on the formation energy.", "The hull is built from a list of measured and predicted phases of these elements, in the same method. Most of those were relaxed by a learned potential and then loosely by DFT, which in a few left the potential's cell as it was.", "In our tests the cohesive energies of 22 transition metals missed by 0.4 eV per atom on average, and a compound carries its elements' errors in proportion.", "Without spin–orbit coupling, which lowers free atoms of Tl, Pb, Bi and Po, the cohesive energy is too high.", "The states at the Fermi level are averaged over about 0.1 eV.", "A label such as Pd1 counts that element's sites, in the structure's order.", "The formation energy is relative to ω-Ti (lower in r²SCAN than its usual form), fcc Pd (ferromagnetic in r²SCAN, unlike the real metal; the moments lower that metal by about 10 meV per Pd atom) and rhombohedral Bi.", "Our list of phases has no other structure of this formula, so none was compared."], "structure": {"cell": {"a": 3.957, "c": 11.952}, "sites": [["Ti", "2g", 0, 0, 0.3391], ["Pd", "1c", 0.5, 0.5, 0], ["Pd", "2e", 0, 0.5, 0.5], ["Pd", "2h", 0.5, 0.5, 0.3405], ["Pd", "4i", 0, 0.5, 0.1838], ["Bi", "1a", 0, 0, 0]], "relaxed_in": "r²SCAN", "before_relaxation": {"source": "a calculated one from the Alexandria database", "space_group": "P4/mmm", "cell": {"a": 3.994, "c": 12.046}, "sites": [["Ti", "2g", 0, 0, 0.3394], ["Pd", "1c", 0.5, 0.5, 0], ["Pd", "2e", 0, 0.5, 0.5], ["Pd", "2h", 0.5, 0.5, 0.3403], ["Pd", "4i", 0, 0.5, 0.1837], ["Bi", "1a", 0, 0, 0]]}}, "values": {"formation_energy_eV_per_atom": -0.507, "energy_above_hull_meV_per_atom": 13, "cohesive_energy_eV_per_atom": 4.55, "band_gap_eV": 0.0, "states_at_fermi_level_per_eV_per_atom": 0.42, "unenhanced_sommerfeld_coefficient_mJ_per_K2_per_mol_of_atoms": 0.99, "density_g_per_cm3": 11.2, "volume_Å3_per_atom": 15.59, "magnetic_order": "none", "formation_energy_with_spin_orbit_eV_per_atom": -0.494, "band_gap_with_spin_orbit_eV": 0.0, "states_at_fermi_level_with_spin_orbit_per_eV_per_atom": 0.37, "dimensions_of_bonding": 3, "is_polar": false, "nearest_neighbours_Å": {"Ti–Pd": 2.71, "Pd–Pd": 2.72, "Pd–Bi": 2.8}, "neighbours": {"Ti": "12 Pd (4 at 2.71, 4 at 2.76 and 4 at 2.80 Å) [cuboctahedron]", "Pd1": "4 Bi at 2.80 Å and 8 Pd at 2.96 Å [cuboctahedron]", "Pd2": "8 Pd (4 at 2.75 and 4 at 2.80 Å) and 4 Ti at 2.76 Å [cuboctahedron]", "Pd3": "8 Pd (4 at 2.72 and 4 at 2.75 Å) and 4 Ti at 2.80 Å [cuboctahedron]", "Pd4": "2 Ti at 2.71 Å, 8 Pd (2 at 2.72, 4 at 2.80 and 2 at 2.96 Å) and 2 Bi at 2.96 Å [cuboctahedron]", "Bi": "12 Pd (4 at 2.80 and 8 at 2.96 Å) [cuboctahedron]"}, "shortest_distances_of_other_pairs_Å": {"Ti–Ti": 3.85, "Bi–Bi": 3.96}, "lowest_mixture_of_other_formulas": [{"formula": "TiPd3", "space_group": "P6_3/mmc", "share_of_atoms": 0.583, "formation_energy_eV_per_atom": -0.658, "structure_is_from": "the Materials Project"}, {"formula": "Pd5Bi2", "space_group": "C2/m", "share_of_atoms": 0.292, "formation_energy_eV_per_atom": -0.256, "structure_is_from": "the Materials Project"}, {"formula": "TiPd5", "space_group": "Cmmm", "share_of_atoms": 0.125, "formation_energy_eV_per_atom": -0.491, "structure_is_by_analogy": true}], "energy_above_that_mixture_meV_per_atom": 13}, "notes_on_the_results": {"notes": ["The relaxed crystal is itself among the listed phases, one from Alexandria.", "No lower state came from starting with parallel or opposed spins."]}, "run_times": {"relaxation_and_ground_state": ["The learned potential PET-MAD, first guess at the structure, which DFT may not use (12 atoms): 10 s on 4 vCPUs (Intel Xeon).", "Our DFT code, r²SCAN single point, 14 runs: from 5 s (12 atoms, 243 k-points, light settings) to 2.5 min (24 atoms, 100 k-points, spin-polarised, light settings) on 4 vCPUs, summing to 7.2 min.", "Our DFT code, r²SCAN relaxation (12 atoms, 196 k-points, 5 steps): 13 s on 4 vCPUs (Intel Xeon 6975P-C).", "Our DFT code, r²SCAN single point with band energies (12 atoms, 256 k-points, bands at 126 k-points): 26 s on 4 vCPUs (Intel Xeon 6975P-C).", "Our DFT code, r²SCAN single point with density of states (12 atoms, 128 k-points, 1,024-point k-mesh for the density of states): 15 s on 4 vCPUs (AMD EPYC 9R45).", "Our DFT code, r²SCAN+SOC single point with density of states (12 atoms, 128 k-points, 1,024-point k-mesh for the density of states): 5 s on one H100 GPU.", "Together these used 33 vCPU-minutes and 5 s of an H100."]}}